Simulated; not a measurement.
{"formula": "Ca3Mn3N5", "space_group": "P-1", "property": "relaxed structure and formation energy", "method": {"name": "r²SCAN", "program": "dft", "known_error": "On compounds other than oxides and halides in our tests, it missed measured formation enthalpies by 0.06 eV per atom and volumes by 1.6% on average. Its competing phases and elements may have used one too. Put on one zero, their energies agreed within 0.13 meV per atom in nine of ten, but about one magnetic run in fifty ended in another state."}, "notes": ["The hull is built from a list of measured and predicted phases of these elements, in the same method. Most of those were relaxed by a learned potential and then loosely by DFT, which in a few left the potential's cell as it was.", "In our tests the cohesive energies of 22 transition metals missed by 0.4 eV per atom on average, and a compound carries its elements' errors in proportion.", "A label such as Ca1 counts that element's sites, in the structure's order.", "The formation energy is relative to fcc Ca, antiferromagnetic δ-Mn (lower in r²SCAN than its usual form) and N₂ molecules.", "Our list of phases has no other structure of this formula, so none was compared.", "Its gap is called direct or indirect in the zone of the magnetic cell, which is twice as large as the crystal's primitive cell and folds its bands.", "r²SCAN can choose the wrong magnetic order, or give one to a crystal that really has none."], "caution": "Some of these results are doubtful; see the notes after them.", "values": {"formation_energy_eV_per_atom": -0.862, "energy_above_hull_meV_per_atom": 47, "cohesive_energy_eV_per_atom": 4.49, "band_gap_eV": 0.25, "gap_is_direct": false, "least_direct_gap_eV": 0.34, "density_g_per_cm3": 4.01, "volume_Å3_per_atom": 13.36, "magnetic_order": "antiferromagnetic", "kind_of_order_is_decided_in_this_method": true, "net_moment_μB_per_formula_unit": 0.0, "dimensions_of_bonding": 3, "is_polar": false, "nearest_neighbours_Å": {"Mn–N": 1.78, "Ca–N": 2.36}, "neighbours": {"Ca1": "7 N at 2.40 to 3.04 Å and 3 Mn (1 at 3.00, 1 at 3.06 and 1 at 3.12 Å)", "Ca2": "6 N (5 at 2.37 to 2.55 and 1 at 2.91 Å) and 1 Mn at 2.85 Å [1 more N at 3.46 Å]", "Ca3": "5 N (4 at 2.36 to 2.52 and 1 at 3.03 Å) and 2 Mn at 2.90 and 3.04 Å [2 more N at 3.51 to 3.53 Å]", "Mn1": "4 N (2 at 1.91, 1 at 1.97 and 1 at 1.98 Å) and 2 Mn at 2.52 and 2.55 Å [MnN₄ tetrahedron, angles 99 to 125°]", "Mn2": "4 N (1 at 1.99, 2 at 2.01 and 1 at 2.07 Å) and 1 Mn at 2.55 Å [MnN₄ tetrahedron, angles 97 to 129°]", "Mn3": "4 N at 1.78 to 1.90 Å and 1 Mn at 2.46 Å [MnN₄ tetrahedron, angles 97 to 120°]", "N1": "3 Mn (1 at 1.91, 1 at 1.98 and 1 at 2.07 Å) and 3 Ca (1 at 2.45, 1 at 2.52 and 1 at 2.59 Å)", "N2": "2 Mn at 1.78 and 1.99 Å (115° apart) and 4 Ca (2 at 2.37 to 2.42 and 2 at 2.86 to 3.04 Å)", "N3": "2 Mn at 1.82 and 1.90 Å (83° apart) and 4 Ca at 2.43 to 2.81 Å", "N4": "2 Mn at 1.91 and 2.01 Å (81° apart) and 3 Ca (1 at 2.36, 1 at 2.40 and 1 at 2.48 Å)", "N5": "3 Mn (1 at 1.81, 1 at 1.97 and 1 at 2.01 Å) and 4 Ca at 2.55 to 3.03 Å"}, "shortest_distances_of_other_pairs_Å": {"Ca–Ca": 3.31}, "lowest_mixture_of_other_formulas": [{"formula": "CaMn4N4", "space_group": "I4/m", "share_of_atoms": 0.409, "formation_energy_eV_per_atom": -0.755, "structure_is_from": "our own calculations"}, {"formula": "Ca3MnN3", "space_group": "Cmcm", "share_of_atoms": 0.318, "formation_energy_eV_per_atom": -1.044, "structure_is_from": "the Materials Project"}, {"formula": "Ca2MnN3", "space_group": "P-1", "share_of_atoms": 0.273, "formation_energy_eV_per_atom": -0.981, "structure_is_by_analogy": true}], "energy_above_that_mixture_meV_per_atom": 47}, "structure": {"cell": {"a": 5.728, "b": 6.802, "c": 8.322, "alpha": 106.87, "beta": 106.35, "gamma": 93.78}, "sites": [["Ca", "2i", 0.1457, 0.1793, 0.2002], ["Ca", "2i", 0.1651, 0.3735, 0.8798], ["Ca", "2i", 0.3047, 0.9062, 0.5935], ["Mn", "2i", 0.2042, 0.4521, 0.5691], ["Mn", "2i", 0.3839, 0.6374, 0.2783], ["Mn", "2i", 0.4022, 0.8206, 0.9699], ["N", "2i", 0.1085, 0.553, 0.373], ["N", "2i", 0.2085, 0.7251, 0.0734], ["N", "2i", 0.279, 0.0278, 0.8917], ["N", "2i", 0.3371, 0.2019, 0.5029], ["N", "2i", 0.4488, 0.6075, 0.7992]], "relaxed_in": "r²SCAN", "before_relaxation": {"source": "a calculated one from the Materials Project", "space_group": "P-1", "cell": {"a": 5.691, "b": 6.783, "c": 8.353, "alpha": 107.39, "beta": 106.14, "gamma": 93.84}, "sites": [["Ca", "2i", 0.1455, 0.1717, 0.1983], ["Ca", "2i", 0.1597, 0.3707, 0.8768], ["Ca", "2i", 0.3077, 0.9088, 0.6008], ["Mn", "2i", 0.1914, 0.4538, 0.5664], ["Mn", "2i", 0.3919, 0.6311, 0.2851], ["Mn", "2i", 0.4037, 0.8218, 0.9666], ["N", "2i", 0.1103, 0.5563, 0.3753], ["N", "2i", 0.2298, 0.7303, 0.0843], ["N", "2i", 0.2682, 0.0345, 0.8974], ["N", "2i", 0.3157, 0.2023, 0.5055], ["N", "2i", 0.4401, 0.6166, 0.7839]]}}, "notes_on_the_results": {"notes": ["DFT reaches this structure both by itself and after a learned potential has taken the relaxation's first steps. No distortion of lower symmetry was looked for, except any that an order of spins or orbitals brings, so the crystal may be unstable against one.", "Through its 7 N, Ca1 shares faces with 2 Ca, edges with 3 Ca and 5 Mn, and corners with 6 Ca and 6 Mn. Through its 6 N, Ca2 shares a face with 1 Ca, edges with 4 Ca and 5 Mn, and corners with 6 Ca (Ca–N–Ca 96 to 161°) and 5 Mn. Through its 5 N, Ca3 shares edges with 2 Ca and 3 Mn, and corners with 8 Ca (Ca–N–Ca 93 to 168°) and 6 Mn. Through its 4 N, Mn1 shares edges with 3 Ca and 2 Mn, and corners with 7 Ca and 3 Mn (Mn–N–Mn 117 to 160°). Through its 4 N, Mn2 shares edges with 4 Ca and 1 Mn, and corners with 6 Ca and 4 Mn (Mn–N–Mn 115 to 160°). Through its 4 N, Mn3 shares edges with 6 Ca and 1 Mn, and corners with 4 Ca and 3 Mn (Mn–N–Mn 115 to 151°).", "Calculated moments can open a gap as narrow as this crystal's in one that is really a metal, as r²SCAN's do in TaSe₂, though a real gap may also be wider."]}, "run_times": {"relaxation_and_ground_state": ["The learned potential PET-OMat, first guess at the structure, which DFT may not use (22 atoms): 11 s on 4 vCPUs (AMD EPYC).", "r²SCAN single point, 2 runs (22 atoms, spin-polarised): 1.8 min (180 k-points, light settings) and 5.7 min (45 k-points) on 16 vCPUs (AMD EPYC).", "r²SCAN relaxation, 27 runs (spin-polarised): from 31 s (22 atoms, 60 k-points, 6 steps) to 4.4 min (44 atoms, 80 k-points, 10 steps) on 16 vCPUs (AMD EPYC), summing to 58 min.", "r²SCAN single point, 163 runs (spin-polarised): from 14 s (22 atoms, 36 k-points) to 2.2 min (22 atoms, 180 k-points, light settings) on 16 vCPUs (AMD EPYC), summing to 2.5 h.", "r²SCAN single point with band energies, 3 runs (44 atoms, 96 k-points, spin-polarised): from 80 s (bands at 23 k-points) to 3.7 min (bands at 156 k-points) on 16 vCPUs (AMD EPYC), summing to 6.5 min.", "Together these used 59 vCPU-hours."]}}